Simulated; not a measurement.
{"formula": "Ir2PdGa3", "space_group": "P4/mmm", "property": "plasma frequency and Fermi velocity", "method": {"name": "r²SCAN", "program": "The DFT code and BoltzTraP2 26.3.1", "known_error": "In our tests on 28 metals, its plasma frequencies missed the measured ones by 13% in the median and were mostly too high, most of all in the magnets Fe and FeSn, at 1.7 and 2.6 times the measured."}, "notes": ["BoltzTraP2 interpolated the bands from 234 irreducible k-points. The sums over the Fermi surface are at 300 K, without spin–orbit coupling. The plasma frequency is Drude's, unscreened. All electrons are taken to have one mean free path λ, which isn't calculated. Correlations that make electrons heavier are left out."], "values": {"plasma_frequency_eV": 5.87, "rms_fermi_velocity_1e5_m_per_s": 9.51, "resistivity_times_mean_free_path_1e-16_ohm_m2": 13.9, "lowest_plasma_frequency_eV": 5.4, "highest_plasma_frequency_eV": 6.71, "resistivity_times_mean_free_path_along_best_axis_1e-16_ohm_m2": 11.2, "resistivity_times_mean_free_path_along_worst_axis_1e-16_ohm_m2": 15.9}, "structure": {"cell": {"a": 2.914, "c": 9.978}, "sites": [["Ir", "2g", 0, 0, 0.3354], ["Pd", "1a", 0, 0, 0], ["Ga", "1d", 0.5, 0.5, 0.5], ["Ga", "2h", 0.5, 0.5, 0.1741]], "relaxed_in": "r²SCAN", "starting_structure": "a calculated one from the Alexandria database"}, "ground_state": {"method": "r²SCAN", "program": "dft", "energy_above_hull_meV_per_atom": 31, "magnetic_order": "none"}, "notes_on_the_results": {"notes": ["The plasma frequency is 5.40 eV in the ab plane and 6.71 along c, with a root mean square of 5.87. On their own k-mesh, these sums have 0.21 states per eV and atom at the Fermi level.", "The resistivity times λ is 15.9 × 10⁻¹⁶ Ω m² in the ab plane and 11.2 along c, with a harmonic mean of 13.9."]}, "run_times": {"this_property": ["r²SCAN single point with band energies, 3 runs (6 atoms, 512 k-points): from 13 s (bands at 98 k-points) to 22 s (bands at 320 k-points) on 4 vCPUs (AMD EPYC), summing to 53 s.", "BoltzTraP2, band interpolation and Boltzmann transport, 2 runs (6 atoms): 13 s (5 bands, 98 irreducible k-points) and 14 s (6 bands, 234 irreducible k-points) on 4 vCPUs (AMD EPYC).", "Together these used 5.3 vCPU-minutes."]}}